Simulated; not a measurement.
{"series": "Loss of Cp from MCp(NMe2)3 as a radical, in the gas", "what_changes": "the central atom, M", "about": "These values are gathered from the members' own records, and the series may have further members that aren't given here. A pair of members is compared in the methods that have both. The methods disagree on it if two put it in opposite orders, each by more than any stated margin, and it's otherwise too close to tell if one is within that margin. Signs are counted likewise. A percentage is null where the mean size is within the margin. Agreement between methods doesn't show that they're right.", "quantities": [{"quantity": "the reaction's enthalpy at 298 K, in kJ/mol", "methods_and_checks": [{"for": ["TiCp(NMe2)3", "ZrCp(NMe2)3", "HfCp(NMe2)3"], "about": "Single points, in Gaussian bases, on PBE0-D3(BJ) structures, with shared vibrational and spin–orbit terms. CCSD(T) is in a triple-zeta basis, with MP2's correction to quadruple zeta. A member may never have been made. The check that follows covers only the members that are marked as within it. On 30 measured transition metals' bond enthalpies (nearly all to F, Cl or methyl, and none of them to Zr or Hf), ωB97M-V is off by a mean of 18 kJ/mol (4.8%), and passes the marks that were set beforehand."}, {"for": ["SiCp(NMe2)3"], "about": "Single points, in Gaussian bases, on PBE0-D3(BJ) structures, with shared vibrational and spin–orbit terms. CCSD(T) is in a triple-zeta basis, with MP2's correction to quadruple zeta. A member may never have been made. The check that follows covers only the members that are marked as within it. On 36 measured main-group bond enthalpies (nearly all to H, halogens or alkyls, and none of them to Ga or In), ωB97M-V is off by a mean of 10 kJ/mol (3.1%), and passes the marks that were set beforehand."}], "members": [{"member": "TiCp(NMe2)3", "note": "ωB97M-V's reaction energy is 40 kJ/mol below CCSD(T)'s 379 (both electronic), so the main value is unsure.", "ωB97M-V": 323.7, "PBE0-D3(BJ)": 323.5, "r²SCAN-D4": 332.7, "ωB97M(2)": 364.3, "CCSD(T)": 363.8}, {"member": "ZrCp(NMe2)3", "ωB97M-V": 412.0, "PBE0-D3(BJ)": 391.7, "r²SCAN-D4": 379.6, "ωB97M(2)": 418.3, "CCSD(T)": 412.0}, {"member": "HfCp(NMe2)3", "ωB97M-V": 430.2, "PBE0-D3(BJ)": 406.7, "r²SCAN-D4": 395.7, "ωB97M(2)": 439.6, "CCSD(T)": 426.4}, {"member": "SiCp(NMe2)3", "ωB97M-V": 328.5, "PBE0-D3(BJ)": 303.7, "r²SCAN-D4": 287.5, "ωB97M(2)": 328.0, "CCSD(T)": 322.8}], "agreement": {"margin": 4.0, "all methods": {"on_each_member's_sign": {"agree": 4, "disagree": 0}, "on_each_pair's_order": {"agree": 5, "disagree": 1}}, "PBE0-D3(BJ) against ωB97M-V": {"on_each_member's_sign": {"agree": 4, "disagree": 0}, "on_each_pair's_order": {"agree": 5, "disagree": 1}, "mean_difference": -17.2, "mean_absolute_difference_as_percent_of_the_mean_size": 4.6, "mean_absolute_difference_in_changes_between_members_as_percent_of_their_mean_size": 19.1}, "r²SCAN-D4 against ωB97M-V": {"on_each_member's_sign": {"agree": 4, "disagree": 0}, "on_each_pair's_order": {"agree": 5, "disagree": 1}, "mean_difference": -24.7, "mean_absolute_difference_as_percent_of_the_mean_size": 7.8, "mean_absolute_difference_in_changes_between_members_as_percent_of_their_mean_size": 37.7}, "ωB97M(2) against ωB97M-V": {"on_each_member's_sign": {"agree": 4, "disagree": 0}, "on_each_pair's_order": {"agree": 5, "disagree": 1}, "mean_difference": 14.0, "mean_absolute_difference_as_percent_of_the_mean_size": 3.8, "mean_absolute_difference_in_changes_between_members_as_percent_of_their_mean_size": 31.4}, "CCSD(T) against ωB97M-V": {"on_each_member's_sign": {"agree": 4, "disagree": 0}, "on_each_pair's_order": {"agree": 5, "disagree": 1}, "mean_difference": 7.65, "mean_absolute_difference_as_percent_of_the_mean_size": 3.3, "mean_absolute_difference_in_changes_between_members_as_percent_of_their_mean_size": 35.0}}}]}